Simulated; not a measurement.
{"formula": "Ca2YbSb2", "space_group": "P-3m1", "property": "orbital make-up of the electronic states", "method": {"name": "r²SCAN+rVV10, with Löwdin's projections of the states", "program": "our DFT code", "known_error": "In our tests on 61 crystals, our DFT code and VASP agreed within 0.05 eV on a centre and 1 point on a share nine times in ten, but another choice of orbitals often changes a share by 10 to 60% of itself, and typically moves a centre by 0.1 eV, or by 0.3 for an early metal's d and 0.7 for a metal's p."}, "notes": ["Our DFT code projects the states on free atoms' orbitals, made orthogonal by Löwdin's method, and our own script averages over energy, so counts and shares are approximate.", "A shell's centre is the mean energy of the middle 80% of its filled states, over all its element's atoms, and its marks are the means around their 10% and 90% points. Its count includes its share of the bonds, so a formally empty shell has one too.", "Energies are from the valence-band top, and states are counted down to −12 eV, or −17 for Yb 5d, Sb 5s and Sb 5p. A shell may have gaps between its marks, so its centre is a mean and needn't be a level. Weight in a distant band can pull a mark far out, and the centre too.", "The shares of the highest filled and the lowest empty state are means over any states that are degenerate with them. Those within 0.3 eV can differ, since a flatter band nearby can outweigh that state.", "The rest of the states lies in shells that aren't named, such as most elements' outer s, or in no orbital, as between the atoms. Most metals' empty p shells aren't projected on, so their neighbours' counts and shares take in part of that weight.", "The empty d shell of Ca is projected on for the shares, and not for the counts.", "The d shells of Ca and Yb are wide enough to take in part of the neighbours' states, so their weight in the filled states can be too high.", "These states are calculated without spin–orbit coupling, which would split Sb 5p and Yb 4f, and could mix or swap the make-up of the band edges.", "The remaining notes are on the crystal's structure and ground state.", "r²SCAN binds trivalent Yb too weakly, by about 0.6 eV for each Yb atom beyond its usual error, and divalent YbCl₂ by 0.4, in our tests against measurement.", "r²SCAN puts ytterbium's filled 4f states too high, so the real gap may be much wider than r²SCAN's.", "With spin–orbit coupling a gap in r²SCAN+rVV10 is usually too narrow, so it needn't be nearer the real one than the gap without."], "structure": {"cell": {"a": 5.091, "c": 7.269}, "sites": [["Ca", "2d", "1/3", "2/3", 0.3362], ["Yb", "1a", 0, 0, 0], ["Sb", "2d", "1/3", "2/3", 0.7833]], "relaxed_in": "r²SCAN+rVV10", "starting_structure": "a guess, made by putting other elements into another crystal's structure, and relaxing or resizing it with learned potentials"}, "values": {"filled_shells": {"Yb 5d": {"electrons_per_atom": 1.6, "centre_eV": null, "lower_mark_eV": null, "upper_mark_eV": -1.8}, "Yb 4f": {"electrons_per_atom": 13.9, "centre_eV": -0.17, "lower_mark_eV": -0.2, "upper_mark_eV": -0.1}, "Sb 5s": {"electrons_per_atom": 1.6, "centre_eV": -9.5, "lower_mark_eV": -9.9, "upper_mark_eV": -8.7}, "Sb 5p": {"electrons_per_atom": 4.6, "centre_eV": -2.6, "lower_mark_eV": -3.8, "upper_mark_eV": -1.7}}, "shares_within_0.3_eV_of_the_valence_band_top_percent": {"Yb 4f": 98, "Ca 3d": 1}, "shares_within_0.3_eV_of_the_conduction_band_bottom_percent": {"Ca 3d": 45, "Yb 5d": 36, "Yb 4f": 5, "Sb 5p": 3, "the rest": 11}, "shares_of_the_highest_filled_state_percent": {"Yb 4f": 84, "Sb 5p": 11, "Ca 3d": 3, "Sb 5s": 1, "the rest": 1}, "shares_of_the_lowest_empty_state_percent": {"Yb 5d": 46, "Ca 3d": 32, "Sb 5p": 1, "the rest": 21}}, "ground_state": {"method": "r²SCAN+rVV10", "program": "our DFT code", "energy_above_hull_meV_per_atom": 87, "magnetic_order": "none"}, "notes_on_the_results": {"notes": ["Part of Yb 5d lies far down, among the s bands, which pull its lower mark down to −9.4 eV, and can pull its centre too, which comes out at −4.14 eV, so neither is given as a value.", "The remaining notes are on the crystal's structure and ground state.", "Spin–orbit coupling takes the ground state's density of states at the Fermi level from 0.00 to 4.69 per eV per atom."]}, "run_times": {"this_property": ["Our DFT code, r²SCAN+rVV10 single point with density of states, 2 runs (5 atoms, 196 k-points, 1,352-point k-mesh for the density of states): 8 to 42 s each on 16 vCPUs.", "Of these, the runs added for the analysis of the shells (methods run: r²SCAN+rVV10) used 2.1 vCPU-minutes.", "Of these, the runs added for the analysis of the band edges (methods run: r²SCAN+rVV10) used 11 vCPU-minutes.", "A calculation may also rest on runs that weren't added for it."]}}